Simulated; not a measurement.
{"formula": "Sr2CrN3", "space_group": "P-1", "property": "surface energy and band edges", "of": {"face": "(1 1 0)", "termination": "Sr, with 2 N at 0.59 Å beneath it as cut"}, "method": {"name": "r²SCAN on a slab, with HSE06 for the band edges that are marked so", "program": "dft", "known_error": "In our tests on ten faces, ionisation energies were on average 0.4 eV off in HSE06 and 0.8 in r²SCAN, and up to 1.1 and 1.7 too low (MgO), and seven faces' affinities 0.3 and 0.4 eV off on average, and up to 0.9 and 1.2; the surface energy is untested."}, "notes": ["The band edges are the crystal's own, and leave out the face's states in the gap.", "The cut breaks 24.2 Sr–N (2.65 to 3.17 Å) bonds per nm², for the two new faces together.", "The slab is bare and stoichiometric. A learned potential (PET-OMat) chose its cut and starting positions, from which r²SCAN relaxed it, with its middle held. A reconstruction may have been missed."], "caution": "Some of these results are doubtful; see the notes after them.", "values": {"surface_energy_J_per_m2": 0.88, "ionisation_energy_eV": 1.43, "electron_affinity_eV": 0.5, "ionisation_energy_hse06_eV": 1.84, "electron_affinity_hse06_eV": -0.11, "gap_at_face_eV": 0.42, "empty_surface_states_below_conduction_bottom_eV": 0.51, "tensile_surface_stress_averaged_over_directions_N_per_m": 0.5, "outer_atoms_move_out_from_slab_middle_A": {"Sr": -0.14}}, "structure": {"cell": {"a": 5.716, "b": 5.952, "c": 6.644, "alpha": 72.94, "beta": 67.99, "gamma": 64.38}, "sites": [["Sr", "2i", 0.0839, 0.1851, 0.1699], ["Sr", "2i", 0.3416, 0.557, 0.3032], ["Cr", "2i", 0.3617, 0.0575, 0.6819], ["N", "2i", 0.1327, 0.3542, 0.7372], ["N", "2i", 0.3089, 0.9163, 0.4923], ["N", "2i", 0.4003, 0.8377, 0.909]], "relaxed_in": "r²SCAN", "starting_structure": "a measured one from the Crystallography Open Database", "slab": {"atoms": 60, "thickness_A": 22.6, "surface_cell": {"a": 6.22, "b": 6.64, "gamma": 93.6}}}, "ground_state": {"method": "r²SCAN", "program": "dft", "energy_above_hull_meV_per_atom": 0, "magnetic_order": "none"}, "notes_on_the_results": {"notes": ["The ionisation energy lies outside the usual range, so it may be wrong.", "The lowest of the face's empty states lies only 1.01 eV under the vacuum level, and so may reach well outside the face.", "The remaining notes are on the crystal's structure and ground state.", "At its size, the gap in r²SCAN is typically 20 to 40% too narrow, by our tests, and can be under half the real one."]}, "run_times": {"this_property": ["The learned potential PET-OMat, first guess at the structure, which DFT may not use (12 atoms): 10 s on 4 vCPUs (AMD EPYC).", "The learned potential PET-OMat, screening and relaxations of candidate slabs, 3 runs (at most 128 atoms): from 46 s (1 face) to 9.3 min (17 faces) on 16 vCPUs (AMD EPYC), summing to 11 min.", "r²SCAN relaxation in a fixed cell, 6 runs (16 k-points, cell with vacuum): from 16 s (24 atoms, 5 steps) to 63 s (60 atoms, 7 steps) on 16 vCPUs (AMD EPYC), summing to 3.1 min.", "r²SCAN single point, 10 runs: from 8 s (12 atoms, 150 k-points) to 51 s (60 atoms, 25 k-points, cell with vacuum) on 16 vCPUs (AMD EPYC), summing to 3.1 min.", "r²SCAN single point, 2 runs (24 atoms, 9 k-points, cell with vacuum): 18 to 20 s each on 4 vCPUs (AMD EPYC).", "r²SCAN single point with band energies, 3 runs (25 k-points, cell with vacuum): from 44 s (36 atoms, bands at 29 k-points) to 62 s (60 atoms, bands at 20 k-points) on 16 vCPUs (AMD EPYC), summing to 2.6 min.", "r²SCAN single point with band energies, 2 runs (12 atoms, 100 k-points, bands at 1 k-point): 15 to 16 s each on 4 vCPUs (AMD EPYC).", "HSE06 single point with band energies (12 atoms, 100 k-points, bands at 6 k-points): 26 s on 16 vCPUs (AMD EPYC).", "HSE06 single point, 3 runs (9 k-points, cell with vacuum): from 5.1 min (24 atoms) to 15 min (36 atoms) on 16 vCPUs (AMD EPYC), summing to 26 min.", "Together these used 12 vCPU-hours.", "These runs were for 3 cuts of its faces together."]}}